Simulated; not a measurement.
{"formula": "C8H10CdK2N2", "space_group": "C2/c", "property": "Seebeck coefficient against doping and temperature", "of": {"carriers": "electrons"}, "method": {"name": "Boltzmann equation at a constant relaxation time, on r²SCAN's bands with spin–orbit coupling and without rVV10", "program": "The DFT code and BoltzTraP2 26.3.1", "known_error": "In our only tests with gaps over 1 eV in r²SCAN, on three oxides and TiCoSb, whose gaps reach 2.2 eV, it fell short of all 14 measured coefficients, typically by a third. Our checks add no k-points between the lines that a note describes, so a value can occasionally be off by several times what they show, above all where many bands cross near an edge, as in a supercell."}, "notes": ["Each mass is that of one parabolic band with as many electrons and the same conductivity or Seebeck coefficient.", "The values without an axis are for grains of all orientations side by side. In so low a symmetry the axes are the conductivity's principal ones, which are found anew at each doping and temperature.", "While one sign of carrier conducts, the coefficient depends on how the relaxation time changes with energy, and not on its length. The second set of values has scattering in proportion to the density of states, which in doped crystals missed measurements by more, nearly always falling short, and sometimes had the wrong sign.", "Doping only moves the Fermi level in the static crystal's bands, which is crude at 10²¹ per cm³. Phonon drag and polarons are left out, and whether the crystal can be so doped or so heated isn't calculated.", "The remaining notes are on the crystal's structure and ground state.", "The gap in r²SCAN+rVV10 is typically 20 to 30% too narrow, by our tests."], "caution": "Some of these results are doubtful; see the notes after them.", "structure": {"cell": {"a": 14.864, "b": 12.372, "c": 7.214, "beta": 111.24}, "sites": [["K", "4c", 0.25, 0.25, 0], ["K", "4e", 0, 0.1158, 0.25], ["Cd", "4e", 0, 0.8198, 0.25], ["C", "8f", 0.0851, 0.2726, 0.6036], ["C", "8f", 0.1069, 0.0805, 0.9813], ["C", "8f", 0.137, 0.3076, 0.5188], ["C", "8f", 0.1671, 0.0255, 0.1066], ["N", "8f", 0.117, 0.4185, 0.0348], ["H", "8f", 0.0577, 0.387, 0.0539], ["H", "8f", 0.1002, 0.4173, 0.8848], ["H", "8f", 0.1187, 0.4982, 0.0711], ["H", "8f", 0.1819, 0.3382, 0.4436], ["H", "8f", 0.2186, 0.0229, 0.7182]], "relaxed_in": "r²SCAN+rVV10", "starting_structure": "a measured one from the Crystallography Open Database"}, "values": {"net_doping_per_cm3": [1e+18, 1e+19, 1e+20, 1e+21], "seebeck_coefficient_microvolt_per_K": {"300 K": [-680, -482, -283, -88], "600 K": [-741, -543, -344, -150], "900 K": [-782, -584, -386, -192]}, "seebeck_coefficient_with_scattering_by_density_of_states_microvolt_per_K": {"300 K": [-646, -448, -252, -66], "600 K": [-720, -522, -324, -134], "900 K": [-767, -569, -371, -179]}, "seebeck_coefficient_by_axis_microvolt_per_K": {"best conducting": {"300 K": [-677, -478, -280, -81], "600 K": [-727, -529, -330, -130], "900 K": [-760, -561, -363, -164]}, "second": {"300 K": [-672, -474, -277, -109], "600 K": [-767, -569, -372, -183], "900 K": [-816, -618, -420, -226]}, "third": {"300 K": [-703, -505, -306, -89], "600 K": [-762, -564, -365, -177], "900 K": [-812, -614, -416, -225]}}, "conductivity_over_relaxation_time_1e18_per_ohm_m_s": {"300 K": [0.0079, 0.079, 0.77, 5.8], "600 K": [0.005, 0.05, 0.49, 4.0], "900 K": [0.0037, 0.037, 0.37, 3.3]}, "conductivity_over_relaxation_time_by_axis_1e18_per_ohm_m_s": {"best conducting": {"300 K": [0.016, 0.16, 1.6, 11], "600 K": [0.0095, 0.095, 0.93, 7.4], "900 K": [0.0065, 0.065, 0.64, 5.4]}, "second": {"300 K": [0.0042, 0.042, 0.41, 3.1], "600 K": [0.0028, 0.028, 0.28, 2.5], "900 K": [0.0025, 0.025, 0.24, 2.3]}, "third": {"300 K": [0.0035, 0.035, 0.35, 2.7], "600 K": [0.0026, 0.026, 0.26, 2.2], "900 K": [0.0022, 0.022, 0.22, 2.0]}}, "fermi_level_above_the_conduction_band_bottom_eV": {"300 K": [-0.15, -0.09, -0.03, 0.05], "600 K": [-0.36, -0.24, -0.12, 0.02], "900 K": [-0.58, -0.4, -0.22, -0.03]}, "conductivity_mass_in_electron_masses": {"300 K": [3.5, 3.6, 3.7, 4.9], "600 K": [5.7, 5.7, 5.8, 7.0], "900 K": [7.6, 7.6, 7.7, 8.6]}, "seebeck_mass_in_electron_masses": {"300 K": [4.2, 4.2, 4.1, 3.1], "600 K": [3.4, 3.4, 3.4, 3.0], "900 K": [3.1, 3.1, 3.1, 3.0]}, "highest_power_factor_over_relaxation_time_1e10_W_per_m_K2_s": {"300 K": 7.8, "600 K": 9.7, "900 K": 12}, "doping_at_that_power_factor_per_cm3": {"300 K": 3e+20, "600 K": 6e+20, "900 K": 1e+21}, "seebeck_coefficient_at_that_power_factor_microvolt_per_K": {"300 K": -188, "600 K": -191, "900 K": -192}, "gap_of_these_bands_eV": 5.26}, "ground_state": {"method": "r²SCAN+rVV10", "program": "dft", "energy_above_hull_meV_per_atom": 421, "magnetic_order": "none"}, "notes_on_the_results": {"notes": ["The bands have a gap of 5.26 eV, against a gap of 5.26 eV without spin–orbit coupling.", "Within 0.3 eV of their bottom, the conduction bands have minima at the zone-boundary point k = (1, 0, 0) (one valley), at Γ (one valley, 0.01 eV higher), at the zone-boundary point k = (0, 0, 0.5) (one valley, 0.08 eV higher), at a point near k = (0.33, 0, 0.2) (2 valleys, 0.20 eV higher) and further off at other points. Here k is in the reciprocal axes of the conventional cell. Valleys with a barrier of under 15 meV between them count as one. Where two bands cross, the interpolation can make the crossing look like a valley.", "The sums count the calculated bands' states within 1.2 eV of the band edges, with BoltzTraP2's limit on the Fermi function's argument (fd._FD_XMAX) set to 60. For the second set, our script finds the mean squared velocity at each energy in bins of 0.005 meV, on up to eight randomly shifted k-meshes.", "BoltzTraP2 interpolated the bands from 980 k-points that symmetry leaves distinct, and misses further points near the edges by about 1 meV. The crystal's lattice planes lie up to 9.2 Å apart, so each k-point near a band edge was put on a line of 16 across the zone, at right angles to those planes. As a check, the sums were repeated with lines of half as many, with other random shifts. That changes the given tables of Seebeck coefficients and conductivities by 3% or less, with a coefficient's size taken as at least 86 μV/K and at most 500.", "The highest power factor is sought among the dopings of 10¹⁷ to 10²¹ per cm³ that give the coefficient the carriers' own sign, and leave the Fermi level within 0.5 eV of the gap. At 900 K it is still rising at one of those limits.", "The remaining notes are on the crystal's structure and ground state.", "Its volume ends 7% smaller than in the measured structure from which it began."]}, "run_times": {"this_property": ["r²SCAN single point, 2 runs (46 atoms): 7 s (18 k-points) and 15 s (75 k-points) on 16 vCPUs (AMD EPYC).", "r²SCAN single point with band energies, 2 runs (46 atoms, 18 k-points): 14 s (bands at 25 k-points) and 22 s (bands at 65 k-points) on 16 vCPUs (AMD EPYC).", "r²SCAN+SOC single point with band energies, 2 runs (46 atoms, 18 k-points): 38 s (bands at 24 k-points) and 2.7 min (bands at 85 k-points) on 16 vCPUs (Intel Xeon).", "r²SCAN+SOC single point with band energies, 5 runs (46 atoms, 18 k-points): from 4.7 min (bands at 182 k-points) to 10 min (bands at 181 k-points) on 16 vCPUs (Intel Xeon), summing to 32 min.", "BoltzTraP2, band interpolation and Boltzmann transport, 2 runs (46 atoms, 32 bands): 19 s (480 irreducible k-points) and 22 s (980 irreducible k-points) on 4 vCPUs (AMD EPYC).", "BoltzTraP2, band interpolation and search for valleys (46 atoms, 32 bands, 77 irreducible k-points): 2 s on 4 vCPUs (Intel Xeon).", "Together these used 9.7 vCPU-hours."]}}